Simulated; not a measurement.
{"formula": "Co4Nb2O9", "space_group": "P-3c1", "property": "formation and cohesive energy", "units": {"formation energy": "eV per atom", "cohesive energy": "eV per atom"}, "notes": ["The measured volume is a single paper's, mostly at room temperature, and other papers' can differ from it by 1 or 2%.", "These energies are for 0 K, without zero-point motion, and without spin–orbit coupling unless their method names it.", "The starting structure is a measured one from the Crystallography Open Database, with 30 atoms in the primitive cell.", "The ground states with a U are in r²SCAN+U (U = 2.3 eV on Co) and PBE+U (U = 3.32 eV on Co).", "Each ground state has the lowest of a few collinear magnetic orders, which needn't be the real crystal's.", "A method without structure_from relaxed the crystal itself. Its time sums all of its runs on this crystal, with any search of magnetic orders. A method with structure_from starts from that ground state, whose runs its time leaves out, and so does one with relaxed_again_from, which then relaxes the crystal by its own method. Runs on elements and free atoms, which many crystals share, are mostly left out too. Machines differ, so like runs' times can differ severalfold. K-points are counted before symmetry."], "notes_on_several_methods": [{"methods": ["LDA", "PBE", "PBEsol", "revPBE", "PBE+D3"], "note": "The ground state's runs didn't search the filling of the open d or f shell, so a state of lower energy, perhaps with a gap, may have been missed."}], "caution": "Some of these results are doubtful; see the notes after them.", "calculated": {"the local density approximation": [{"method": "LDA", "program": "dft", "notes": ["Its PAW files were made for PBE, and in tests two programs' LDA formation energies typically differed by 0.01 eV per atom, and by 0.02 in oxides."], "values": {"formation energy": -1.85}, "volume_above_measured_percent": -14.8, "magnetic_order": "antiferromagnetic", "vCPU_hours": 5.9, "longest_run": "LDA single point with band energies (60 atoms, 216 k-points, bands at 129 k-points, spin-polarised): 7.2 min on 16 vCPUs (Intel Xeon)"}], "GGAs": [{"method": "BLYP", "program": "dft", "values": {"formation energy": -1.715}, "volume_above_measured_percent": 3.4, "magnetic_order": "antiferromagnetic", "vCPU_hours": 9.5, "longest_run": "BLYP single point with band energies (60 atoms, 200 k-points, bands at 85 k-points, spin-polarised): 2.4 min on 16 vCPUs (AMD EPYC)"}, {"method": "PBE", "program": "dft", "values": {"formation energy": -1.564}, "volume_above_measured_percent": -1.1, "magnetic_order": "antiferromagnetic, undecided", "vCPU_hours": 13, "longest_run": "PBE single point with band energies (60 atoms, 200 k-points, bands at 130 k-points, spin-polarised): 2.9 min on 16 vCPUs (AMD EPYC)"}, {"method": "PBEsol", "program": "dft", "values": {"formation energy": -1.603}, "volume_above_measured_percent": -6.7, "magnetic_order": "antiferromagnetic", "vCPU_hours": 7.2, "longest_run": "PBEsol single point with band energies (60 atoms, 200 k-points, bands at 128 k-points, spin-polarised): 3.9 min on 16 vCPUs (AMD EPYC)"}, {"method": "revPBE", "program": "dft", "values": {"formation energy": -1.44}, "volume_above_measured_percent": 1.9, "magnetic_order": "antiferromagnetic", "vCPU_hours": 11, "longest_run": "revPBE single point with band energies (60 atoms, 200 k-points, bands at 129 k-points, spin-polarised): 12 min on 16 vCPUs (AMD EPYC)"}, {"method": "RPBE", "program": "dft", "values": {"formation energy": -1.442}, "volume_above_measured_percent": 3.0, "magnetic_order": "antiferromagnetic", "vCPU_hours": 10, "longest_run": "RPBE single point with band energies (60 atoms, 200 k-points, bands at 85 k-points, spin-polarised): 4.7 min on 16 vCPUs (AMD EPYC)"}], "GGAs with dispersion forces": [{"method": "PBE+D3", "program": "dft", "caution": "Some of these results are doubtful; see the notes after them.", "values": {"formation energy": -1.575}, "volume_above_measured_percent": -1.3, "magnetic_order": "antiferromagnetic", "vCPU_hours": 16, "longest_run": "PBE+D3 relaxation (60 atoms, 60 k-points, spin-polarised, 9 steps): 5.4 min on 16 vCPUs (Intel Xeon)"}, {"method": "revPBE+D3", "program": "dft", "caution": "Some of these results are doubtful; see the notes after them.", "values": {"formation energy": -1.474}, "volume_above_measured_percent": -1.3, "magnetic_order": "antiferromagnetic", "vCPU_hours": 14, "longest_run": "revPBE+D3 single point (30 atoms, 72 k-points, spin-polarised, light settings): 3.3 min on 16 vCPUs (Intel Xeon)"}], "meta-GGAs": [{"method": "r²SCAN", "program": "dft", "values": {"formation energy": -1.954, "cohesive energy": 5.78}, "volume_above_measured_percent": -1.6, "magnetic_order": "antiferromagnetic", "vCPU_hours": 6.0, "longest_run": "r²SCAN single point with band energies (30 atoms, 144 k-points, bands at 79 k-points, spin-polarised): 2.4 min on 16 vCPUs (AMD EPYC)", "notes_on_the_results": {"notes": ["Its formation energy is from ferromagnetic fcc Co (space group Fm-3m, lower in r²SCAN than its usual form), bcc Nb (space group Im-3m) and O₂ molecules."]}}, {"method": "r²SCAN+D3", "program": "dft", "caution": "Some of these results are doubtful; see the notes after them.", "values": {"formation energy": -1.962}, "volume_above_measured_percent": -2.1, "magnetic_order": "antiferromagnetic", "vCPU_hours": 7.9, "longest_run": "r²SCAN+D3 single point (30 atoms, 50 k-points, spin-polarised, light settings): 5.5 min on 16 vCPUs (Intel Xeon)"}, {"method": "r²SCAN+D4", "program": "dft", "values": {"formation energy": -1.99}, "volume_above_measured_percent": -2.3, "magnetic_order": "antiferromagnetic", "vCPU_hours": 6.8, "longest_run": "r²SCAN+D4 single point with band energies (60 atoms, 72 k-points, bands at 55 k-points, spin-polarised): 1.9 min on 16 vCPUs (AMD EPYC)"}, {"method": "r²SCAN+rVV10", "program": "dft", "values": {"formation energy": -1.994, "cohesive energy": 5.94}, "volume_above_measured_percent": -2.6, "magnetic_order": "antiferromagnetic, undecided", "vCPU_hours": 7.6, "longest_run": "r²SCAN+rVV10 single point with band energies (60 atoms, 72 k-points, bands at 85 k-points, spin-polarised): 2.4 min on 16 vCPUs (AMD EPYC)", "notes_on_the_results": {"notes": ["Its formation energy is from ferromagnetic fcc Co (space group Fm-3m, lower in r²SCAN+rVV10 than its usual form), bcc Nb (space group Im-3m) and O₂ molecules."]}}], "functionals with a Hubbard U": [{"method": "PBE+U", "program": "dft", "is_fitted_to_such_measurements": true, "notes": ["The reference energies of O₂, F₂, Cl₂ and each metal with a U, and most values of U, were fitted to measured formation enthalpies, which may have included this crystal's."], "values": {"formation energy": -2.067}, "volume_above_measured_percent": 3.0, "magnetic_order": "antiferromagnetic", "vCPU_hours": 3.3, "longest_run": "PBE+U search for the lowest filling of the orbitals (30 atoms, 9 k-points, spin-polarised, light settings): 2.7 min on 4 vCPUs (AMD EPYC)"}, {"method": "r²SCAN+U", "program": "dft", "is_fitted_to_such_measurements": true, "notes": ["The reference energies of O₂, F₂, Cl₂ and each metal with a U, and most values of U, were fitted to measured formation enthalpies, which may have included this crystal's."], "values": {"formation energy": -2.091}, "volume_above_measured_percent": 0.0, "magnetic_order": "antiferromagnetic", "vCPU_hours": 4.6, "longest_run": "r²SCAN+U search for the lowest filling of the orbitals (30 atoms, 9 k-points, spin-polarised, light settings): 3.2 min on 4 vCPUs (Intel Xeon Platinum 8488C)"}], "hybrid functionals": [{"method": "B3LYP", "program": "dft", "values": {"formation energy": -2.182}, "volume_above_measured_percent": 2.5, "magnetic_order": "antiferromagnetic", "vCPU_hours": 15, "longest_run": "B3LYP relaxation (30 atoms, 36 k-points, spin-polarised, 7 steps): 6.3 min on 32 vCPUs (Intel Xeon)"}, {"method": "HSE06", "program": "dft", "values": {"formation energy": -2.096}, "volume_above_measured_percent": -0.6, "magnetic_order": "antiferromagnetic", "vCPU_hours": 13, "longest_run": "HSE06 single point (30 atoms, 36 k-points, spin-polarised): 4.2 min on 32 vCPUs (Intel Xeon)"}, {"method": "HSE06+D3", "program": "dft", "caution": "Some of these results are doubtful; see the notes after them.", "values": {"formation energy": -2.076}, "volume_above_measured_percent": -2.6, "magnetic_order": "antiferromagnetic, undecided", "vCPU_hours": 32, "longest_run": "HSE06+D3 single point (60 atoms, 8 k-points, spin-polarised): 16 min on 32 vCPUs (Intel Xeon)"}, {"method": "HSEsol", "program": "dft", "values": {"formation energy": -2.116}, "volume_above_measured_percent": -3.5, "magnetic_order": "antiferromagnetic", "vCPU_hours": 30, "longest_run": "HSEsol relaxation (30 atoms, 36 k-points, spin-polarised, 6 steps): 16 min on 32 vCPUs (Intel Xeon)"}, {"method": "PBE0", "program": "dft", "values": {"formation energy": -2.116}, "volume_above_measured_percent": -0.6, "magnetic_order": "antiferromagnetic", "vCPU_hours": 15, "longest_run": "PBE0 single point (30 atoms, 36 k-points, spin-polarised): 6.7 min on 32 vCPUs (AMD EPYC)"}, {"method": "r²SCAN0", "program": "dft", "values": {"formation energy": -2.377}, "volume_above_measured_percent": -1.7, "magnetic_order": "antiferromagnetic", "vCPU_hours": 12, "longest_run": "r²SCAN0 single point (30 atoms, 36 k-points, spin-polarised): 3.3 min on 32 vCPUs (AMD EPYC)", "notes_on_the_results": {"notes": ["Its formation energy is from hcp Co (space group P6_3/mmc, antiferromagnetic in the lowest state that our search found in r²SCAN0, unlike the real metal), bcc Nb (space group Im-3m) and O₂ molecules."]}}, {"method": "r²SCANh", "program": "dft", "values": {"formation energy": -2.129}, "volume_above_measured_percent": -1.5, "magnetic_order": "antiferromagnetic", "vCPU_hours": 14, "longest_run": "r²SCANh single point (30 atoms, 36 k-points, spin-polarised): 4.1 min on 32 vCPUs (Intel Xeon)"}]}, "notes_on_the_results": {"notes_on_several_methods": [{"methods": ["BLYP", "PBE", "RPBE", "PBE+D3", "revPBE+D3"], "note": "Its relaxed structure has space group C2/c."}, {"methods": ["PBE+D3", "revPBE+D3", "r²SCAN+D3", "HSE06+D3"], "note": "D3's coefficients change steeply with this crystal's size, which may have given it a false cell, energy, modulus or magnetic order."}]}}